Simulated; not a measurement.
{"material": "amorphous Ti₇₇Hf₂₃ oxide", "nominal_atomic_percent": {"Hf": 7.67, "O": 66.67, "Ti": 25.67}, "how_its_cells_were_made": "The learned potential PET-MAD-S 1.6 cooled 6 melts of about 102 atoms (starting temperature 2900 to 3300 K) at 65 to 73 K/ps, with its pressure corrected to DFT's, to 45% of their starting temperature, and then to 300 K in a few ps. VASP, in r²SCAN+rVV10 without spin, then relaxed each glass's atoms and volume at 0 K. Springs kept the hot anions from pairing. So fast a quench leaves more disorder than a real glass has, and the composition may really crystallise or unmix.", "cell": "Number 2 of 6. One cell's values scatter about the glass's.", "atoms_in_the_cell": {"Hf": 8, "O": 68, "Ti": 26}, "structure": {"method": "A learned potential's quench, last relaxed in r²SCAN+rVV10 by our DFT code.", "cubic_cell_side_angstrom": 10.502, "positions_angstrom": {"Hf": [[0.93, 4.99, 7.59], [10.26, 1.02, 1.13], [8.26, 4.67, 10.0], [2.8, 7.8, 6.94], [8.28, 9.59, 6.42], [2.34, 1.95, 9.44], [5.35, 8.58, 4.83], [2.57, 9.89, 3.64]], "O": [[2.03, 3.88, 8.87], [8.67, 0.44, 10.41], [9.63, 4.06, 8.38], [8.35, 1.04, 2.18], [3.07, 4.23, 6.47], [1.61, 6.27, 6.07], [7.36, 5.73, 1.1], [1.61, 9.23, 7.68], [9.12, 8.08, 5.43], [7.95, 4.02, 3.32], [10.25, 5.93, 4.34], [6.74, 7.66, 6.21], [2.59, 6.18, 8.27], [10.44, 6.74, 7.97], [1.85, 3.39, 3.92], [4.29, 8.02, 8.41], [8.7, 2.97, 0.44], [8.94, 9.11, 8.4], [9.06, 7.37, 2.56], [0.62, 3.28, 6.43], [5.2, 5.35, 7.13], [1.53, 7.31, 2.4], [5.97, 0.66, 1.8], [5.52, 9.33, 10.1], [9.89, 0.44, 6.47], [2.53, 1.52, 7.27], [3.97, 2.38, 4.95], [3.0, 7.62, 0.46], [6.12, 3.36, 1.21], [4.62, 5.54, 9.93], [6.71, 8.98, 3.14], [3.66, 0.29, 9.38], [6.23, 2.92, 6.37], [7.82, 6.49, 8.69], [0.83, 10.03, 2.29], [5.11, 1.08, 7.33], [4.33, 3.12, 9.14], [6.89, 6.55, 3.5], [1.02, 2.47, 0.59], [0.22, 8.11, 0.19], [4.71, 5.22, 2.08], [3.71, 2.06, 0.75], [3.92, 8.14, 3.32], [9.73, 5.97, 10.42], [6.57, 1.9, 4.14], [6.84, 4.04, 8.76], [1.45, 0.8, 4.99], [0.41, 1.5, 8.47], [2.94, 5.74, 3.83], [4.37, 10.47, 4.25], [6.3, 1.21, 9.83], [3.3, 10.0, 1.64], [8.93, 2.56, 5.48], [6.62, 10.22, 5.36], [8.87, 10.49, 4.31], [8.0, 1.69, 7.91], [4.25, 6.98, 5.57], [7.89, 8.34, 0.25], [1.22, 0.07, 10.34], [5.37, 7.45, 1.33], [2.66, 4.42, 1.21], [4.19, 9.34, 6.45], [5.64, 4.54, 4.41], [0.15, 4.92, 2.04], [7.95, 5.27, 5.83], [6.7, 9.68, 7.91], [1.86, 8.5, 4.92], [0.02, 2.03, 2.92]], "Ti": [[6.32, 2.39, 8.19], [3.81, 4.75, 8.33], [7.28, 1.83, 0.82], [5.29, 1.33, 5.48], [10.02, 1.32, 4.56], [4.2, 5.18, 5.26], [7.5, 9.78, 9.63], [7.17, 7.62, 1.82], [1.64, 9.16, 0.79], [8.61, 6.66, 4.48], [2.27, 2.69, 5.53], [10.39, 6.67, 1.54], [6.53, 4.84, 2.55], [1.28, 3.57, 2.15], [1.18, 0.33, 7.06], [9.64, 2.44, 7.5], [9.51, 7.5, 9.2], [1.37, 6.74, 4.35], [7.14, 0.29, 3.36], [4.33, 3.92, 0.63], [7.4, 3.51, 4.99], [3.55, 6.73, 2.25], [4.56, 0.38, 0.62], [4.86, 9.89, 8.18], [4.59, 7.45, 10.14], [6.9, 6.11, 7.14]]}}, "density": {"method": "The volume that VASP's r²SCAN+rVV10 gave after the learned potential's quench.", "known_error": "It was 4% from the measured density (root mean square) in 45 oxide glasses and dense films.", "g_per_cm3": 5.39}, "thermal_conductivity": {"method": "Calculated by the harmonic theory of Allen and Feldman, in r²SCAN+rVV10 without spin, by our plane-wave PAW DFT code. That relaxed the cell's atoms again at its volume, to 0.003 eV/Å, and found its force constants by perturbation theory, at 500 eV and Γ. They were interpolated to 4×4×4 wavevectors, with the long-ranged forces of the Born charges. A mode's diffusivity sums its couplings to the others by the heat flux, and we gave that sum's delta function a Gaussian's standard deviation of 1.2 meV, which is four spacings of the lower half of the modes. The modes have Bose–Einstein statistics, and the structure is frozen at every temperature. Anharmonicity, the long free paths of sound waves, any electrons' heat and a film's interfaces are left out.", "known_error": "It usually reads low, and it failed its check on films. For about 55 bulk oxide glasses at room temperature, it gave a median 0.8 of the measured value, and 0.65 to 1.1 for eight in ten. About a quarter of those were measured as diffusivities, which we multiplied by our own heat capacities. For 19 oxide and nitride films the median was 0.8 too, but that range was 0.5 to 1.6, and it predicted the changes between one laboratory's films no better than assuming none. In–Zn and In–Ga–Zn oxides read 0.45 to 0.75, and no oxide of Hf or Zr could be checked. Other temperatures are nearly unchecked, and the cold values can be much lower still, as Si₃N₄'s was at 100 K.", "at_300_k_w_per_m_k": 1.05, "along_x_y_and_z_at_300_k_w_per_m_k": [1.01, 1.07, 1.08], "by_temperature_w_per_m_k": {"100 K": 0.455, "150 K": 0.678, "200 K": 0.845, "250 K": 0.966, "300 K": 1.05, "400 K": 1.17, "500 K": 1.23, "600 K": 1.27}}, "dielectric_response": {"method": "Perturbation theory in r²SCAN+rVV10 by our DFT code, on a shifted 2×2×2 mesh, with the ions' part from the harmonic modes at Γ. One soft mode can dominate that part in a cell.", "known_error": "These weren't themselves checked against measurements. In 356 oxide cells both constants were a median 2% above those of a method in VASP, whose static constant erred by about 25% against measured oxides. That one was 1.6 to 1.8 times too high for five of nine films with much La or Zr, and only 0.4 to 0.6 of the four highest measured constants, those of Nb₂O₅, SrTa₂O₆, LaLuO₃ and a bismuth borate.", "electronic_dielectric_constant": 5.4, "static_dielectric_constant": 29.3, "mean_born_charges_e": {"Hf": 5.51, "O": -2.63, "Ti": 5.19}}, "run_times": ["r²SCAN+rVV10 relaxation, perturbation theory with a field and Allen–Feldman sums in our DFT code (102 atoms): 617 s on 16 vCPUs (AMD EPYC)."]}